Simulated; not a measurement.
{"formula": "Ba2Ir3Sn5", "space_group": "Ibam", "property": "plasma frequency and Fermi velocity", "method": {"name": "r²SCAN", "program": "The DFT code and BoltzTraP2 26.3.1", "known_error": "In our tests on 28 metals, its plasma frequencies missed the measured ones by 13% in the median and were mostly too high, most of all in the magnets Fe and FeSn, at 1.7 and 2.6 times the measured."}, "notes": ["BoltzTraP2 interpolated the bands from 4017 irreducible k-points. The sums over the Fermi surface are at 300 K, without spin–orbit coupling. The plasma frequency is Drude's, unscreened. All electrons are taken to have one mean free path λ, which isn't calculated. Correlations that make electrons heavier are left out."], "values": {"plasma_frequency_eV": 2.48, "rms_fermi_velocity_1e5_m_per_s": 3.58, "resistivity_times_mean_free_path_1e-16_ohm_m2": 30.5, "lowest_plasma_frequency_eV": 2.22, "highest_plasma_frequency_eV": 2.72, "resistivity_times_mean_free_path_along_best_axis_1e-16_ohm_m2": 26.8, "resistivity_times_mean_free_path_along_worst_axis_1e-16_ohm_m2": 37.7}, "structure": {"cell": {"a": 11.171, "b": 13.365, "c": 6.528}, "sites": [["Ba", "8j", 0.2344, 0.3622, 0], ["Ir", "4a", 0, 0, 0.25], ["Ir", "8j", 0.1092, 0.6345, 0], ["Sn", "4b", 0.5, 0, 0.25], ["Sn", "8g", 0, 0.2343, 0.25], ["Sn", "8j", 0.157, 0.094, 0]], "relaxed_in": "r²SCAN", "starting_structure": "a calculated one from the Alexandria database"}, "ground_state": {"method": "r²SCAN", "program": "dft", "energy_above_hull_meV_per_atom": 45, "magnetic_order": "none"}, "notes_on_the_results": {"notes": ["The plasma frequency is 2.72 eV along b, 2.47 along c and 2.22 along a, with a root mean square of 2.48. On their own k-mesh, these sums have 0.45 states per eV and atom at the Fermi level.", "The resistivity times λ is 26.8 × 10⁻¹⁶ Ω m² along b, 29.0 along c and 37.7 along a, with a harmonic mean of 30.5."]}, "run_times": {"this_property": ["r²SCAN single point with band energies, 16 runs (20 atoms, 96 k-points): from 23 s (bands at 38 k-points) to 2.0 min (bands at 803 k-points) on 16 vCPUs, summing to 21 min.", "BoltzTraP2, band interpolation and Boltzmann transport, 5 runs (20 atoms, 8 bands): from 3 s (192 irreducible k-points) to 12 s (1,408 irreducible k-points) on 4 vCPUs (AMD EPYC), summing to 28 s.", "BoltzTraP2, band interpolation and Boltzmann transport (20 atoms, 8 bands, 4,017 irreducible k-points): 46 s on 32 vCPUs (Intel Xeon).", "Together these used 6.0 vCPU-hours."]}}